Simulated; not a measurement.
{"formula": "Au4Zn2Ga", "space_group": "Cmcm", "property": "plasma frequency and Fermi velocity", "method": {"name": "r²SCAN", "program": "The DFT code and BoltzTraP2 26.3.1", "known_error": "In our tests on 28 metals, its plasma frequencies missed the measured ones by 13% in the median and were mostly too high, most of all in the magnets Fe and FeSn, at 1.7 and 2.6 times the measured."}, "notes": ["BoltzTraP2 interpolated the bands from 1036 irreducible k-points. The sums over the Fermi surface are at 300 K, without spin–orbit coupling. The plasma frequency is Drude's, unscreened. All electrons are taken to have one mean free path λ, which isn't calculated. Correlations that make electrons heavier are left out.", "The remaining notes are on the crystal's structure and ground state.", "The crystal's structure is within 0.1 Å of space group P6_3/mmc."], "values": {"plasma_frequency_eV": 7.43, "rms_fermi_velocity_1e5_m_per_s": 11.5, "resistivity_times_mean_free_path_1e-16_ohm_m2": 10.6, "lowest_plasma_frequency_eV": 5.94, "highest_plasma_frequency_eV": 8.12, "resistivity_times_mean_free_path_along_best_axis_1e-16_ohm_m2": 9.17, "resistivity_times_mean_free_path_along_worst_axis_1e-16_ohm_m2": 15.1}, "structure": {"cell": {"a": 4.435, "b": 7.595, "c": 13.939}, "sites": [["Au", "4a", 0, 0, 0], ["Au", "4c", 0, 0.3358, 0.25], ["Au", "8f", 0, 0.3301, 0.6331], ["Zn", "8f", 0, 0.335, 0.0594], ["Ga", "4c", 0, 0.0009, 0.25]], "relaxed_in": "r²SCAN", "starting_structure": "a calculated one from the Alexandria database"}, "ground_state": {"method": "r²SCAN", "program": "dft", "energy_above_hull_meV_per_atom": 64, "magnetic_order": "none"}, "notes_on_the_results": {"notes": ["The plasma frequency is 8.12 eV along b, 8.02 along a and 5.94 along c, with a root mean square of 7.43. On their own k-mesh, these sums have 0.27 states per eV and atom at the Fermi level.", "The resistivity times λ is 9.17 × 10⁻¹⁶ Ω m² along b, 9.28 along a and 15.1 along c, with a harmonic mean of 10.6."]}, "run_times": {"this_property": ["r²SCAN single point with band energies, 8 runs (14 atoms, 243 k-points): from 20 s (bands at 320 k-points) to 58 s (bands at 518 k-points) on 16 vCPUs, summing to 5.1 min.", "BoltzTraP2, band interpolation and Boltzmann transport, 4 runs (14 atoms, 9 bands): from 12 s (423 irreducible k-points) to 20 s (1,036 irreducible k-points) on 4 vCPUs (AMD EPYC), summing to 62 s.", "Together these used 85 vCPU-minutes."]}}